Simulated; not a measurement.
{"material": "amorphous SiO₂/largely crystalline HfO₂ with an oxide layer of 75% Ba and 25% Dy", "family": "dipole layers between amorphous silica and largely crystalline hafnia", "design": {"dopant": "Ba", "codopant": "Dy", "share": 25}, "added_cations_1e14_per_cm2": {"Ba": 5.44, "Dy": 1.81}, "method": "Learned potentials made this structure. NEP89 quenched the two films, and PET-MAD relaxed them, and then, with every mass set to 25 u, melted the middle of the stack at 5000 K, held it at 3200 K for 4.5 ps, cooled it to 1400 K in 9 ps and then to 100 K, and relaxed it. r²SCAN in our DFT code at 500 eV (PAW, Γ point, dipole correction) then relaxed it for up to 12 steps, towards 0.12 eV/Å. Atoms tagged 0 stayed where the potentials put them, and those tagged 2 moved as one body. The undoped stacks' and crystalline oxides' values were calculated beforehand in our DFT code, with the same PAW files. A threshold shift is the vacuum step of a blank, which is the same stack with a layer of HfO₂, less this stack's. The learned potential is poor for open 4f shells, so it melted Y in place of Dy, and only the DFT relaxation tells the two apart. There Dy is trivalent, with its 4f electrons held in the core, so their levels are left out of the gap.", "check_against_measurements": "This method missed its check: for six elements, differences between mean shifts were 0.32 V off, where 0.25 was allowed and predicting no change gives 0.44. That supports a large change's direction, and not its size. The other quantities are unchecked. No measured shift was compared for Ba. Measured with Dy alone, in other stacks: about −0.25 V from a 1 nm cap, of which an unknown share reached the interface (Van Elshocht et al., Journal of Vacuum Science and Technology B 27, 209, 2009).", "limits": "There is no silicon channel, gate metal or fixed charge, and the layer was put at the interface by hand. The potentials have no explicit long-range electrostatics. PET-MAD's energies favour large dipoles more than r²SCAN's do, so it probably exaggerates differences between layers. The slab's free faces can set its gap. The melt's height is fixed by an assumed volume for each oxide, which the added thickness mostly repeats.", "note": "This is one small glass. Its step scatters from glass to glass by 0.6 to 1.2 V, depending on the layer, so only the mean of many is a prediction. A state's shares are as our DFT code divides it among the atoms, and another division would give other shares.", "caution": "Some of these results are doubtful; see the notes after them.", "zero_of_the_shifts": "The blank only adds HfO₂ to HfO₂, which should shift nothing, yet its vacuum step lies 0.26 ± 0.05 V from that of the stack with no layer, for an unknown cause. So the zero of these shifts is unsure by about that much, and those from the blank were mostly more negative than the measured ones.", "threshold_shift_of_all_cells_V": {"mean": -1.202, "standard_error": 0.08, "cells": 128, "mean_from_the_stack_with_no_layer": -0.937}, "r2SCAN": {"vacuum_step_hafnia_less_silica_eV": -1.4, "slab_gap_eV": 3.197, "highest_filled_state_shares": {"O": 0.94, "Si": 0.01, "Hf": 0.02, "Ba": 0.02, "Dy": 0.0}, "lowest_empty_state_shares": {"O": 0.43, "Si": 0.0, "Hf": 0.57, "Ba": 0.0, "Dy": 0.0}, "threshold_shift_V": -0.159, "largest_force_left_eV_per_angstrom": 0.075, "dopants": {"Ba": {"effective_coordination_number": 5.37, "oxygen_bond_angstrom": 2.692, "share_of_its_oxygens_on_Si": 0.58, "share_of_its_oxygens_on_Hf": 0.58}, "Dy": {"effective_coordination_number": 5.74, "oxygen_bond_angstrom": 2.279, "share_of_its_oxygens_on_Si": 0.08, "share_of_its_oxygens_on_Hf": 1.0}}, "Si_O_Si_bridges": 42, "oxygens_on_one_Si": 12, "O_O_bonds": 0}, "structure_from_the_learned_potentials": {"cell_angstrom": [10.5, 10.5, 30.0], "elements": "O O Si O O O O Si Si O O Si O O O Si O O Si Si Si O O Si O O O Si O O Si Si O O O O O Si Si O O O Si Si O O Si O O Si O O O O O O O O O Si O Si Si O O O O Si Si O O Si O Hf O Hf O Hf Hf O O Hf Hf O O O O Hf O O O O O O O Hf O Hf O Hf O Hf O O Hf O O Hf O O O Hf O Hf O O O O O Hf O O O Hf O O O O Hf Hf O Hf Hf Hf O O O Hf O O O O O Hf Ba Ba Ba Ba O O O O O O Dy Ba Ba O O Dy O", "tags": "01110100010100111001001000001100110001001010111011101010000110101111011111221112112122221122211211111212211122222222111112111212122112122221122211111111111111111", "positions_angstrom": [[2.293, 9.936, 7.397], [7.865, 0.546, 10.131], [3.183, 7.755, 14.157], [2.466, 4.324, 13.906], [10.026, 10.475, 7.603], [6.995, 8.935, 12.061], [7.614, 9.796, 6.294], [3.198, 8.731, 6.803], [0.568, 2.601, 8.87], [4.05, 1.56, 12.957], [9.346, 1.275, 5.506], [4.574, 1.939, 11.517], [1.461, 1.271, 8.878], [9.196, 4.045, 5.637], [5.825, 2.949, 11.603], [7.036, 6.098, 9.844], [2.628, 6.843, 12.879], [6.15, 9.936, 8.449], [1.002, 10.329, 8.297], [7.251, 3.659, 11.713], [3.392, 6.002, 7.679], [3.493, 7.612, 7.956], [7.324, 4.356, 13.152], [0.441, 7.893, 6.003], [5.853, 1.203, 6.488], [0.282, 7.858, 7.644], [1.754, 5.787, 7.746], [6.083, 5.442, 6.945], [8.326, 7.093, 9.674], [5.201, 0.514, 10.799], [0.398, 6.431, 8.455], [9.341, 2.633, 6.426], [7.447, 4.596, 10.376], [3.599, 2.623, 10.402], [2.081, 8.043, 5.731], [0.166, 2.857, 7.328], [4.703, 9.292, 6.321], [3.005, 4.043, 9.924], [6.062, 10.117, 6.833], [10.09, 9.16, 5.422], [0.534, 5.087, 12.596], [6.029, 2.026, 8.948], [2.143, 5.295, 12.635], [9.2, 10.286, 6.197], [0.962, 9.407, 9.605], [1.477, 3.787, 9.448], [0.549, 9.71, 11.163], [9.614, 5.577, 7.859], [10.208, 0.596, 11.402], [7.295, 3.819, 14.704], [9.699, 2.459, 9.678], [6.267, 6.156, 8.388], [4.047, 6.72, 15.105], [4.55, 5.86, 6.478], [1.87, 9.71, 11.999], [10.116, 6.56, 5.491], [7.469, 5.895, 6.172], [5.995, 3.833, 6.949], [8.076, 2.392, 7.406], [6.341, 0.578, 9.624], [6.153, 4.685, 15.481], [9.087, 5.544, 6.282], [9.033, 1.482, 10.763], [3.85, 4.76, 8.649], [9.973, 8.554, 11.459], [2.938, 5.033, 11.201], [6.132, 6.694, 11.078], [9.465, 7.163, 10.87], [6.465, 2.39, 7.431], [8.37, 2.478, 11.834], [0.28, 6.53, 10.055], [7.105, 7.382, 12.326], [6.813, 1.976, 20.371], [7.868, 0.198, 20.122], [4.71, 0.58, 22.569], [8.202, 1.842, 24.148], [9.914, 9.626, 20.952], [1.132, 8.72, 20.311], [4.911, 2.988, 20.325], [6.448, 2.993, 24.577], [2.794, 7.064, 20.181], [6.0, 6.751, 15.646], [9.948, 4.428, 23.046], [7.079, 0.264, 18.263], [4.709, 5.83, 22.563], [9.955, 0.552, 24.522], [1.199, 0.586, 22.564], [4.704, 7.09, 24.145], [5.058, 6.746, 17.573], [2.028, 8.396, 15.056], [9.958, 8.243, 24.575], [8.205, 8.558, 22.762], [4.707, 8.557, 22.756], [6.641, 6.999, 13.806], [6.462, 4.389, 20.906], [4.703, 1.842, 24.148], [6.426, 9.529, 20.972], [1.425, 5.456, 20.297], [10.27, 4.028, 20.902], [8.255, 3.484, 20.155], [6.103, 7.147, 19.946], [1.2, 1.843, 24.147], [4.536, 9.2, 18.764], [1.199, 3.31, 22.755], [1.201, 7.093, 24.142], [1.58, 9.257, 18.513], [0.932, 5.108, 18.522], [0.299, 4.213, 14.46], [6.459, 0.552, 24.52], [4.702, 3.304, 22.753], [2.952, 5.8, 24.507], [9.955, 9.68, 23.048], [8.198, 5.836, 22.564], [2.951, 4.423, 23.043], [8.2, 3.309, 22.757], [1.194, 5.833, 22.562], [1.52, 1.456, 19.268], [2.845, 4.003, 20.898], [2.912, 9.56, 20.977], [6.481, 8.868, 18.026], [9.41, 1.67, 20.328], [2.952, 8.24, 24.573], [8.521, 3.313, 18.218], [4.478, 8.234, 20.495], [0.077, 7.027, 20.369], [6.453, 5.801, 24.521], [0.534, 5.454, 15.909], [6.452, 8.242, 24.578], [3.049, 0.292, 18.46], [6.458, 9.676, 23.051], [8.21, 0.585, 22.566], [0.746, 2.086, 20.84], [6.275, 5.596, 18.651], [6.451, 4.427, 23.047], [4.18, 1.375, 19.646], [9.95, 2.994, 24.575], [2.952, 0.551, 24.515], [8.204, 7.09, 24.149], [2.951, 2.992, 24.573], [5.08, 3.979, 18.63], [6.482, 8.761, 16.096], [1.204, 8.56, 22.751], [9.949, 5.802, 24.517], [2.955, 9.676, 23.048], [6.13, 10.364, 13.889], [3.904, 8.466, 11.014], [8.922, 1.538, 16.508], [2.053, 0.366, 14.257], [6.966, 2.252, 14.909], [8.23, 8.749, 19.056], [0.488, 2.371, 15.058], [8.795, 4.141, 15.312], [8.572, 6.612, 12.107], [3.321, 0.924, 16.694], [8.376, 7.339, 20.64], [2.369, 7.01, 17.127], [4.003, 3.238, 15.705], [8.286, 5.499, 19.482], [4.128, 8.884, 13.507], [9.414, 5.172, 17.377], [7.501, 6.335, 17.157]]}, "structure_after_r2SCAN": {"cell_angstrom": [10.5, 10.5, 30.0], "elements": "O O Si O O O O Si Si O O Si O O O Si O O Si Si Si O O Si O O O Si O O Si Si O O O O O Si Si O O O Si Si O O Si O O Si O O O O O O O O O Si O Si Si O O O O Si Si O O Si O Hf O Hf O Hf Hf O O Hf Hf O O O O Hf O O O O O O O Hf O Hf O Hf O Hf O O Hf O O Hf O O O Hf O Hf O O O O O Hf O O O Hf O O O O Hf Hf O Hf Hf Hf O O O Hf O O O O O Hf Ba Ba Ba Ba O O O O O O Dy Ba Ba O O Dy O", "tags": "01110100010100111001001000001100110001001010111011101010000110101111011111221112112122221122211211111212211122222222111112111212122112122221122211111111111111111", "positions_angstrom": [[2.293, 9.936, 7.397], [7.884, 0.559, 10.101], [3.253, 7.884, 14.149], [2.498, 4.399, 13.813], [10.026, 10.475, 7.603], [6.885, 8.992, 11.819], [7.614, 9.796, 6.294], [3.198, 8.731, 6.803], [0.568, 2.601, 8.87], [4.141, 1.663, 12.995], [9.346, 1.275, 5.506], [4.61, 2.027, 11.528], [1.461, 1.271, 8.878], [9.196, 4.045, 5.637], [5.821, 3.088, 11.571], [7.068, 6.118, 9.821], [2.761, 6.94, 12.868], [6.15, 9.936, 8.449], [1.002, 10.329, 8.297], [7.282, 3.726, 11.679], [3.392, 6.002, 7.679], [3.493, 7.612, 7.956], [7.394, 4.491, 13.081], [0.441, 7.893, 6.003], [5.853, 1.203, 6.488], [0.282, 7.858, 7.644], [1.754, 5.787, 7.746], [6.083, 5.442, 6.945], [8.336, 7.147, 9.665], [5.23, 0.596, 10.828], [0.398, 6.431, 8.455], [9.341, 2.633, 6.426], [7.531, 4.624, 10.329], [3.574, 2.673, 10.452], [2.081, 8.043, 5.731], [0.166, 2.857, 7.328], [4.703, 9.292, 6.321], [2.989, 4.082, 9.926], [6.062, 10.117, 6.833], [10.09, 9.16, 5.422], [0.56, 5.319, 12.601], [6.029, 2.026, 8.948], [2.176, 5.432, 12.595], [9.2, 10.286, 6.197], [0.951, 9.419, 9.609], [1.47, 3.792, 9.45], [0.578, 9.748, 11.169], [9.614, 5.577, 7.859], [10.186, 0.606, 11.423], [7.356, 4.047, 14.658], [9.705, 2.473, 9.687], [6.267, 6.156, 8.388], [4.127, 6.899, 15.141], [4.55, 5.86, 6.478], [1.914, 9.81, 11.978], [10.116, 6.56, 5.491], [7.469, 5.895, 6.172], [5.995, 3.833, 6.949], [8.076, 2.392, 7.406], [6.351, 0.584, 9.626], [6.227, 4.964, 15.385], [9.087, 5.544, 6.282], [9.028, 1.498, 10.76], [3.85, 4.76, 8.649], [10.035, 8.567, 11.495], [2.918, 5.141, 11.142], [6.136, 6.663, 11.061], [9.484, 7.205, 10.866], [6.465, 2.39, 7.431], [8.335, 2.482, 11.83], [0.279, 6.544, 10.051], [7.084, 7.475, 12.234], [6.815, 2.38, 20.335], [7.827, 0.602, 20.072], [4.737, 0.964, 22.57], [8.229, 2.226, 24.148], [9.936, 9.96, 20.948], [1.178, 9.083, 20.306], [4.906, 3.432, 20.293], [6.475, 3.377, 24.577], [2.827, 7.445, 20.198], [6.099, 7.019, 15.625], [9.975, 4.812, 23.046], [7.038, 0.65, 18.223], [4.736, 6.214, 22.564], [9.982, 0.935, 24.523], [1.226, 0.969, 22.565], [4.731, 7.473, 24.146], [5.232, 7.265, 17.585], [2.049, 8.502, 15.004], [9.985, 8.627, 24.575], [8.232, 8.942, 22.762], [4.734, 8.941, 22.757], [6.679, 7.276, 13.765], [6.495, 4.782, 20.901], [4.73, 2.226, 24.148], [6.44, 9.928, 20.976], [1.453, 5.842, 20.312], [10.297, 4.394, 20.907], [8.292, 3.856, 20.152], [6.145, 7.528, 20.0], [1.227, 2.226, 24.147], [4.564, 9.593, 18.782], [1.226, 3.693, 22.756], [1.228, 7.477, 24.142], [1.621, 9.571, 18.5], [0.946, 5.507, 18.545], [0.365, 4.35, 14.441], [6.486, 0.936, 24.52], [4.729, 3.688, 22.754], [2.978, 6.184, 24.508], [9.982, 10.064, 23.049], [8.225, 6.219, 22.565], [2.978, 4.807, 23.043], [8.226, 3.692, 22.758], [1.22, 6.217, 22.562], [1.518, 1.747, 19.323], [2.896, 4.395, 20.904], [2.948, 9.948, 20.978], [6.478, 9.222, 17.961], [9.406, 2.024, 20.347], [2.979, 8.624, 24.574], [8.607, 3.62, 18.227], [4.528, 8.623, 20.51], [0.109, 7.396, 20.387], [6.48, 6.184, 24.522], [0.667, 5.537, 15.91], [6.479, 8.626, 24.579], [3.077, 0.636, 18.463], [6.485, 10.059, 23.051], [8.237, 0.968, 22.567], [0.737, 2.425, 20.858], [6.36, 5.998, 18.685], [6.478, 4.811, 23.048], [4.187, 1.851, 19.544], [9.977, 3.378, 24.575], [2.979, 0.935, 24.516], [8.231, 7.474, 24.15], [2.978, 3.376, 24.574], [5.096, 4.458, 18.623], [6.621, 9.056, 16.031], [1.231, 8.944, 22.752], [9.976, 6.185, 24.518], [2.982, 10.06, 23.049], [6.256, 10.465, 13.765], [3.987, 8.554, 11.008], [8.918, 1.778, 16.477], [2.08, 0.49, 14.248], [6.965, 2.496, 14.892], [8.201, 9.122, 19.014], [0.452, 2.48, 14.966], [8.852, 4.357, 15.271], [8.554, 6.708, 12.095], [3.316, 1.159, 16.663], [8.438, 7.757, 20.64], [2.46, 7.259, 17.151], [4.188, 3.342, 15.471], [8.34, 5.872, 19.477], [4.186, 9.033, 13.516], [9.488, 5.426, 17.344], [7.572, 6.533, 17.088]]}, "notes_on_the_results": {"known_limit": "Where our DFT code holds a lanthanide's 4f shell in the core, it uses pslibrary's PAW files with an added f projector. That projector was set by agreement with VASP, so a repeat in VASP isn't wholly independent. "}, "run_times": ["melt and quench of 2 cells with the learned potential PET-MAD, 64 runs (161 atoms): 2,192 to 5,043 s each on 4 vCPUs (AMD EPYC, Intel Xeon).", "r²SCAN relaxation in our DFT code, 128 runs (161 atoms): 113 to 1,314 s each on 16 vCPUs (AMD EPYC, Intel Xeon).", "HSE06 single point in our DFT code, 4 runs (161 atoms): 537 to 1,134 s each on 16 vCPUs (AMD EPYC, Intel Xeon)."]}